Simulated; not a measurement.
{"subject": "InAs with Ge on 3.12% of the In sites (5.6×10²⁰ cm⁻³)", "series": ["Dopants on 3.12% of the In sites of InAs (5.6×10²⁰ cm⁻³)", "Ge on In in InAs"], "host": {"name": "InAs", "space_group": "F-43m", "conventional_vectors_ang": {"a": [6.082, 0.0, 0.0], "b": [0.0, 6.082, 0.0], "c": [0.0, 0.0, 6.082]}, "about": "Its lattice was relaxed beforehand in our DFT code, with r²SCAN+rVV10.", "conduction_edge_at": "Γ", "valence_edge_at": "Γ"}, "cell": {"about": "One neutral dopant in a periodic cell with the undoped lattice, so the dopants form an ordered array, all of them substitutional, with no pairs, clusters or compensating defects. It doesn't show whether so much can be dissolved, or how much of it would be active in a real sample. In particular, one neutral dopant can't form a negative DX centre by taking another's electron.", "formula": "In31As32Ge", "nearest_dopants_apart_ang": 12.2, "vectors_ang": [[12.165, 0.0, 0.0], [0.0, 12.165, 0.0], [0.0, 0.0, 12.165]]}, "structure": {"method": "r²SCAN in VASP 6.6.1 (our patched build), on a k-mesh of 3×3×3, through Γ, with our own optimiser. PBEsol first relaxed 6 starts with no symmetry in a cell of 64 atoms: the dopant on its site, with its neighbours moved out or in, with a bond broken in either of two ways, and shaken. r²SCAN then relaxed the lowest few there, each with the symmetry that it nearly had, and the best once more with no symmetry and a bond stretched. A form with less symmetry is taken only if it's lower by about 0.03 eV. In r²SCAN, a dopant whose valence differs from the replaced atom's began with a moment, and unless one is given lost it, or was lower without it. A hybrid's own relaxation, which wasn't run, might trap a carrier that this leaves free.", "site": "In site, beside 4 As", "point_group": "-43m", "keeps_the_site's_symmetry": true, "dopant's_move_ang": 0.0, "bonds_ang": ["As 2.523", "As 2.523", "As 2.523", "As 2.523"], "the_replaced_atom's_bonds_ang": ["As 2.634", "As 2.634", "As 2.634", "As 2.634"], "atoms_near_the_dopant_ang": ["Ge 0.000 0.000 0.000", "As 1.457 1.457 1.457", "As 1.457 -1.457 -1.457", "As -1.457 1.457 -1.457", "As -1.457 -1.457 1.457"]}, "lattice_strain": {"method": "r²SCAN in VASP 6.6.1 (our patched build): the doped cell's stress, less the undoped cell's and corrected for the plane waves' cutoff and the forces left on its atoms, over the host's stiffness. This is the strain that would free the cell, to first order, averaged over the dopant's orientations. It includes the free carriers' own effect. The bands below are at the undoped lattice, and the gap's further change is the undoped host's under this strain, in r²SCAN.", "known_error": "Against measured lattices, for 17 dopants in Si, Ge, diamond, GaAs, GaSb and two oxides, the median error in the strain over the dopants' density was 0.25 Å³, or 9%, with every sign right, which passed our check. In those oxides, Nb's in SrTiO₃ was 1% too large, and Sn's in In₂O₃ 37% too small. It has no layered host. ", "mean_linear_strain_percent": -0.049, "linear_strain_over_the_dopants'_density_ang3": -0.89, "gap's_further_change_eV": 0.008}, "bands": {"method": "Each method is a self-consistent run in VASP 6.6.1 (our patched build) on the structure above, with a Gaussian smearing of 0.08 eV and no spin–orbit coupling. Our own script unfolds its orbitals by projecting them on the host's Bloch states. A doped cell's band edge is where most of the weight of the host's edge state has gone, so the dopant's own states may lie in the gap beyond it. Where the dopant splits degenerate states, an edge or valley is the mean of those that fold onto one k-point of the cell. Changes are from the same cell with no dopant, and an edge's own shift is against the mean potential at the cores of the host's atoms beyond the dopant's neighbours. A share on an atom is that of the weight within all the atoms' spheres. Carriers count as free where over half of their orbital (or 35%, if that gives a whole number of them) lies on the host's few states nearest the edge, or nearly all on its nearest dozen, and the edge itself holds some. Two filled orbitals that share one such state evenly count as one. The plane waves reach 430 eV, with the PAW files As_GW, Ge_d_GW and In_d_GW. The undoped host's Fermi surface for that many carriers comes from fine k-meshes of its primitive cell, in the same method, at 0 K, and gives the rigid bands' values. The unfolded band's shift and slope at 4 pairs of k-points then give the values with the dopant, and those with the same carriers in a uniform background in its place. Those points lie away from the array's Bragg planes, on HSE06's surface for the nearest of 0.5, 1, 2 or 3 carriers in the cell. An ordered array also slows an orbital just by mixing in the host's states that it folds nearby, as a random alloy wouldn't. So the slope is divided by that which the same mixture of up to 14 of the nearest would have in the rigid bands. The Fermi level and the edges keep the array's repulsion between those states, except among nearly level ones, whose mean is taken. The optical mass is ne²/ε₀ωp², with ωp unscreened, so a measured plasma edge lies lower by about √ε∞. It has no enhancement by phonons. None of these functionals has the carriers' dynamical screening, which narrows a real doped crystal's gap, and only the hybrid has part of their exchange. The absorption edge is the lowest vertical transition that the carriers don't block, whether or not it's allowed, with no excitons or band tails. The band that holds no carriers is taken to shift as its edge does.", "known_error": "The masses missed our check against measured plasma energies: for 10 pairs of host and dopant, HSE06's median error was 32%, and the meta-GGAs' 19 to 34%. In HSE06, Mo in In₂O₃ got no mass, and counts as a miss. P in Ge was within 1%, Sn in In₂O₃ about 10% too light, C in GaAs 45% too heavy, and Nb in SrTiO₃ 65% too light. Two labs' masses for Al in ZnO themselves differ by a factor of 1.8. The rise of the absorption edge, or of the Fermi level over the valence edge, missed our check: for 10 donors in oxides and GaN, HSE06's was always above the measured one, by a median of 0.24 eV, or 82%, and the meta-GGAs' by 0.23 to 0.29 eV. It had the right order in 39 of the 41 pairs of one lab's samples that differ by over 0.05 eV. The gap's narrowing by carriers missed our check: for Si in β-Ga₂O₃ and Zn in GaAs, HSE06 gave only about 12% of that inferred from measurements, and the meta-GGAs about 5%. In our tests on F in ZnO and Al in Si, a cutoff of 620 eV with finer grids moved the meta-GGAs' change of gap, Fermi level and mass by at most 1%. For Al in 54 atoms of Si, a finer k-mesh moved HSE06's by 3%, 1% and under 1%. The array's shape matters. For 147 dopants in two shapes of cell, scaled to one concentration, r²SCAN's change of gap differed by a median of 0.012 eV (28% of it), and for one in ten by over 0.04 eV, or more than its own size. Between two shapes of cell, for 120 donors and acceptors in r²SCAN, the dopant's effect on the Fermi level differed by a median of 0.006 eV (2% of its depth), and for one in ten by over 0.04 eV (9%). Its effect on the mass differed by under 4% of the mass for nine in ten.", "HSE06, a screened hybrid": {"k_mesh": "2×2×2, shifted off Γ", "spin": "It was run without spin.", "outcome": "Each dopant gives 1 free electron to the host's conduction band, or 5.6×10²⁰ cm⁻³.", "undoped_gap_eV": 0.385, "gap_change_eV": -0.158, "conduction_edge": {"shift_eV": -0.198, "weight_kept_percent": 90, "on_the_dopant_percent": 4.4, "split_between": [{"shift_eV": -0.198, "weight_percent": 89}, {"shift_eV": 0.795, "weight_percent": 8}]}, "valence_edge": {"shift_eV": -0.039, "weight_kept_percent": 99, "on_the_dopant_percent": 0.4}, "free_electrons": {"undoped_in_a_uniform_background": {"gap_change_eV": -0.036, "fermi_level_above_the_conduction_edge_eV": 1.378, "absorption_edge's_rise_eV": 1.428, "optical_mass_in_electron_masses": 0.227, "unscreened_plasma_energy_eV": 1.84}, "undoped_with_rigid_bands": {"fermi_level_above_the_conduction_edge_eV": 1.359, "absorption_edge's_rise_eV": 1.445, "optical_mass_in_electron_masses": 0.228, "unscreened_plasma_energy_eV": 1.83, "states_at_the_fermi_level_per_eV_cm3": 3e+21}}, "notes": ["We couldn't follow the unfolded band at the sampled k-points, where the dopant mixes strongly with it or another band crosses it, so it's given no Fermi level or mass."]}, "r²SCAN, a meta-GGA": {"k_mesh": "6×6×6, shifted off Γ", "spin": "It was run without spin.", "outcome": "Each dopant gives 1 free electron to the host's conduction band, or 5.6×10²⁰ cm⁻³.", "gap_change_eV": -0.131, "conduction_edge": {"shift_eV": -0.167, "weight_kept_percent": 90, "on_the_dopant_percent": 3.9, "split_between": [{"shift_eV": -0.167, "weight_percent": 90}, {"shift_eV": 0.762, "weight_percent": 8}]}, "valence_edge": {"shift_eV": -0.036, "weight_kept_percent": 99, "on_the_dopant_percent": 0.3}, "free_electrons": {"undoped_in_a_uniform_background": {"gap_change_eV": -0.008, "fermi_level_above_the_conduction_edge_eV": 1.312, "absorption_edge's_rise_eV": 1.382, "optical_mass_in_electron_masses": 0.235, "unscreened_plasma_energy_eV": 1.81}, "undoped_with_rigid_bands": {"fermi_level_above_the_conduction_edge_eV": 1.313, "absorption_edge's_rise_eV": 1.392, "optical_mass_in_electron_masses": 0.236, "unscreened_plasma_energy_eV": 1.8, "states_at_the_fermi_level_per_eV_cm3": 3.1e+21}, "rigid_bands'_change_with_spin_orbit_coupling": {"fermi_level's_depth_eV": -0.003, "optical_mass_percent": 0}}, "notes": ["We couldn't follow the unfolded band at the sampled k-points, where the dopant mixes strongly with it or another band crosses it, so it's given no Fermi level or mass."]}, "TASK, a meta-GGA made for band gaps": {"k_mesh": "6×6×6, shifted off Γ", "spin": "It was run without spin.", "outcome": "Each dopant gives 1 free electron to the host's conduction band, or 5.6×10²⁰ cm⁻³.", "gap_change_eV": -0.18, "conduction_edge": {"shift_eV": -0.217, "weight_kept_percent": 86, "on_the_dopant_percent": 6.0, "split_between": [{"shift_eV": -0.217, "weight_percent": 86}, {"shift_eV": 0.699, "weight_percent": 11}]}, "valence_edge": {"shift_eV": -0.036, "weight_kept_percent": 99, "on_the_dopant_percent": 0.3}, "free_electrons": {"undoped_in_a_uniform_background": {"gap_change_eV": -0.02, "fermi_level_above_the_conduction_edge_eV": 1.258, "absorption_edge's_rise_eV": 1.33, "optical_mass_in_electron_masses": 0.26, "unscreened_plasma_energy_eV": 1.72}, "undoped_with_rigid_bands": {"fermi_level_above_the_conduction_edge_eV": 1.256, "absorption_edge's_rise_eV": 1.348, "optical_mass_in_electron_masses": 0.261, "unscreened_plasma_energy_eV": 1.71, "states_at_the_fermi_level_per_eV_cm3": 3.1e+21}}, "notes": ["We couldn't follow the unfolded band at the sampled k-points, where the dopant mixes strongly with it or another band crosses it, so it's given no Fermi level or mass."]}, "LAK, a meta-GGA made for gaps and bonding": {"k_mesh": "6×6×6, shifted off Γ", "spin": "It was run without spin.", "outcome": "Each dopant gives 1 free electron to the host's conduction band, or 5.6×10²⁰ cm⁻³.", "gap_change_eV": -0.156, "conduction_edge": {"shift_eV": -0.191, "weight_kept_percent": 87, "on_the_dopant_percent": 5.0, "split_between": [{"shift_eV": -0.191, "weight_percent": 86}, {"shift_eV": 0.634, "weight_percent": 11}]}, "valence_edge": {"shift_eV": -0.034, "weight_kept_percent": 99, "on_the_dopant_percent": 0.3}, "free_electrons": {"undoped_in_a_uniform_background": {"gap_change_eV": -0.007, "fermi_level_above_the_conduction_edge_eV": 1.182, "absorption_edge's_rise_eV": 1.255, "optical_mass_in_electron_masses": 0.249, "unscreened_plasma_energy_eV": 1.75}, "undoped_with_rigid_bands": {"fermi_level_above_the_conduction_edge_eV": 1.183, "absorption_edge's_rise_eV": 1.263, "optical_mass_in_electron_masses": 0.25, "unscreened_plasma_energy_eV": 1.75, "states_at_the_fermi_level_per_eV_cm3": 3.2e+21}}, "notes": ["We couldn't follow the unfolded band at the sampled k-points, where the dopant mixes strongly with it or another band crosses it, so it's given no Fermi level or mass."]}}, "run_times": ["PBEsol relaxation of a doped cell in VASP, 6 runs (64 atoms): 128 to 386 s each on 16 vCPUs (AMD EPYC).", "r²SCAN relaxation of a doped cell in VASP, 3 runs (64 atoms): 1,706 to 5,757 s each on 32 vCPUs (AMD EPYC).", "r²SCAN bands of the doped cell in VASP (64 atoms): 1,892 s on 32 vCPUs (AMD EPYC).", "r²SCAN stress of the doped cell in VASP (64 atoms): 1,196 s on 32 vCPUs (AMD EPYC).", "r²SCAN stress of the undoped cell in VASP (64 atoms): 1,606 s on 32 vCPUs (AMD EPYC).", "r²SCAN bands of the undoped cell in VASP (64 atoms): 1,331 s on 32 vCPUs (AMD EPYC).", "r²SCAN bands of the undoped cell with carriers in a uniform background in VASP (64 atoms): 1,731 s on 32 vCPUs (AMD EPYC).", "TASK bands of the doped cell in VASP (64 atoms): 1,653 s on 32 vCPUs (AMD EPYC).", "TASK bands of the undoped cell in VASP (64 atoms): 1,703 s on 32 vCPUs (AMD EPYC).", "TASK bands of the undoped cell with carriers in a uniform background in VASP (64 atoms): 1,719 s on 32 vCPUs (AMD EPYC).", "LAK bands of the doped cell in VASP (64 atoms): 2,852 s on 32 vCPUs (Intel Xeon).", "LAK bands of the undoped cell in VASP (64 atoms): 2,315 s on 32 vCPUs (AMD EPYC).", "LAK bands of the undoped cell with carriers in a uniform background in VASP (64 atoms): 1,598 s on 32 vCPUs (AMD EPYC).", "HSE06 bands of the doped cell in VASP (64 atoms): 10,083 s on 32 vCPUs (AMD EPYC).", "HSE06 bands of the undoped cell in VASP (64 atoms): 8,520 s on 32 vCPUs (AMD EPYC).", "HSE06 bands of the undoped cell with carriers in a uniform background in VASP (64 atoms): 9,280 s on 32 vCPUs (AMD EPYC)."]}